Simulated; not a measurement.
{"formula": "Ca3C3Cl2", "space_group": "Cmcm", "property": "spin–orbit splittings at the band edges", "method": {"name": "r²SCAN with spin–orbit coupling", "program": "dft", "known_error": "In our tests on 11 semiconductors with no atom heavier than tellurium, r²SCAN's split-off energies were typically 5% under the measured ones (in Carrier and Wei, arXiv:cond-mat/0403409), while its gaps are usually too narrow, and its spin splittings have had only one test against measurement (Sakano et al., arXiv:1205.3005)."}, "notes": ["The bands, and so the gap, were made self-consistent with spin–orbit coupling, with no atom moved.", "The crystal has an inversion, which with time reversal keeps every level twofold, so no band's spins are split.", "Coordinates of k are in the reciprocal axes of the conventional cell.", "The remaining notes are on the crystal's structure and ground state.", "The gap in r²SCAN is typically 20 to 30% too narrow, by our tests."], "structure": {"cell": {"a": 3.835, "b": 13.404, "c": 11.508}, "sites": [["Ca", "4c", 0, 0.1215, 0.25], ["Ca", "8f", 0, 0.3438, 0.0611], ["C", "4c", 0, 0.7428, 0.25], ["C", "8f", 0, 0.2671, 0.6353], ["Cl", "4a", 0, 0, 0], ["Cl", "4c", 0, 0.4709, 0.25]], "relaxed_in": "r²SCAN", "starting_structure": "a calculated one from the Materials Project"}, "values": {"r²SCAN_gap_without_the_coupling_eV": 1.54, "r²SCAN_gap_with_the_coupling_eV": 1.54, "valence_top_at": "Γ", "conduction_bottom_at": "zone-boundary point k = (0, 1, 0)", "valence_spin_splitting_meV": 0, "valence_spin_splitting_coefficient_α_eV_Å": 0, "conduction_spin_splitting_meV": 0, "conduction_spin_splitting_coefficient_α_eV_Å": 0}, "ground_state": {"method": "r²SCAN", "program": "dft", "energy_above_hull_meV_per_atom": 0, "magnetic_order": "none"}, "notes_on_the_results": {"notes": ["Without the coupling, neither edge is a threefold level that lies clear of the other bands, so no split-off energy is given."]}, "run_times": {"this_property": ["r²SCAN+SOC single point with band energies (16 atoms, 40 k-points, with a search for the band edges over many further k-points): 19 s on 16 vCPUs (AMD EPYC)."]}}